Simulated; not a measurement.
{"formula": "K6InF12", "space_group": "R-3", "property": "magnetic ground state among collinear orders", "method": {"name": "r²SCAN", "program": "dft", "known_error": "On insulators without a U in our tests, it told rightly whether a magnet has a net moment or is an antiferromagnet in 124 of 135, missed measured ordered moments by 0.4 μB on average, and gave an order to 9 of 22 that really have none. Its competing phases and elements may have used any of our builds. Put on one zero, their energies agreed within 0.13 meV per atom in nine of ten, but about one magnetic run in fifty ended in another state."}, "notes": ["The moments are spins alone, and a site's is that within a sphere whose radius is about 0.4 of its atom's shortest bond.", "A label such as F2 counts that element's sites, in the structure's order.", "Where the moments lie on non-metals, the gap in r²SCAN can be far narrower than a hybrid functional's."], "caution": "Some of these results are doubtful; see the notes after them.", "values": {"magnetic_order": "ferromagnetic", "kind_of_order_is_decided_in_this_method": false, "net_moment_μB_per_formula_unit": 3.0, "magnetisation_T": 0.097, "site_moments_μB": {"F2": 0.48}, "list_of_orders": [{"order": "parallel spins", "energy_meV_per_magnetic_atom": 0}, {"order": "spins opposed in 1/3 of the F2–F2 pairs at 3.44 Å, 1/3 at 4.45 Å and 1/3 at 5.62 Å", "energy_meV_per_magnetic_atom": 0.2}, {"order": "spins opposed in 1/3 of the F2–F2 pairs at 3.44 Å, 2/3 at 4.45 Å and 2/3 at 5.62 Å", "energy_meV_per_magnetic_atom": 0.2}, {"order": "spins opposed in 1/3 of the F2–F2 pairs at 3.44 Å, 2/3 at 4.45 Å and all at 5.62 Å", "energy_meV_per_magnetic_atom": 0.2}]}, "structure": {"cell": {"a": 11.059, "c": 10.243}, "sites": [["K", "18f", 0.0576, 0.4818, 0.3231], ["In", "3a", 0, 0, 0], ["F", "18f", 0.0385, 0.1757, 0.8914], ["F", "18f", 0.0697, 0.4928, 0.0546]], "relaxed_in": "r²SCAN", "starting_structure": "a calculated one from the Alexandria database"}, "ground_state": {"method": "r²SCAN", "program": "dft", "energy_above_hull_meV_per_atom": 36}, "notes_on_the_results": {"notes": ["By their coarse meshes of k-points, the list's energies can be several meV off.", "The lowest orders that were compared lie within 1 meV per magnetic atom of each other, so in this method the crystal would order only below about 10 K, if at all, unless other pairs of spins couple more strongly.", "The magnetic order is undecided, since the lowest states are too close to rank with confidence. One of them has opposed spins and no net moment, and the values are for another.", "This is the lowest state found from 16 collinear starts. The list's distances and energies, per magnetic atom, are from rougher runs with fewer k-points, on the structure relaxed from parallel spins. With the full k-points, and relaxed only where that promised a gain, the best other state lies 0.2 meV per magnetic atom higher. In the rougher runs, an opposed order at +0.4 meV per magnetic atom has a gap in r²SCAN that is 0.11 eV wider than parallel spins'. The list leaves out further states, from +0.3 up. The atoms that count as magnetic here are half of the F."]}}